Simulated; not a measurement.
{"formula": "ScPdGa2", "space_group": "Cmcm", "property": "surface energy and work function", "of": {"face": "(1 1 0)", "termination": "Sc, with Pd at 0.46 Å beneath it as cut"}, "method": {"name": "r²SCAN on a slab", "program": "dft", "known_error": "In our r²SCAN tests, work functions were 0.2 eV too low on average and up to 0.7 (37 faces of 16 crystals), and five elements' mean surface energies within 21% of measurement; compounds' are untested."}, "notes": ["The surface stress is rough: in our test on one face of a metal, it went from 0.8 to 1.9 N/m with the mesh and the thickness.", "The cut breaks 23.2 Sc–Ga (2.90 to 3.24 Å), 11.6 Pd–Ga (2.59 Å), 11.6 Sc–Pd (2.80 to 2.99 Å) and 5.8 Sc–Sc (3.62 Å) bonds per nm², for the two new faces together.", "The slab is bare and stoichiometric. A learned potential (PET-OMat) chose its cut and starting positions, from which r²SCAN relaxed it. A reconstruction may have been missed, and no other thickness was tried."], "values": {"surface_energy_J_per_m2": 1.61, "work_function_eV": 3.34, "tensile_surface_stress_averaged_over_directions_N_per_m": 1.2, "outer_atoms_move_out_from_slab_middle_A": {"Sc": -0.31}}, "structure": {"cell": {"a": 4.252, "b": 9.793, "c": 6.449}, "sites": [["Sc", "4c", 0, 0.0842, 0.25], ["Pd", "4c", 0, 0.7982, 0.25], ["Ga", "8f", 0, 0.3725, 0.0496]], "relaxed_in": "r²SCAN", "starting_structure": "a calculated one from the Alexandria database", "slab": {"atoms": 24, "thickness_A": 11.7, "surface_cell": {"a": 5.34, "b": 6.45, "gamma": 90.0}}}, "ground_state": {"method": "r²SCAN", "program": "dft", "energy_above_hull_meV_per_atom": 0, "magnetic_order": "none"}, "run_times": {"this_property": ["The learned potential PET-OMat, first guess at the structure, which DFT may not use (8 atoms): 8 s on 4 vCPUs (AMD EPYC).", "The learned potential PET-OMat, screening and relaxations of candidate slabs, 3 runs (at most 112 atoms): from 33 s (1 face) to 2.0 min (13 faces) on 16 vCPUs, summing to 3.2 min.", "r²SCAN relaxation in a fixed cell, 4 runs (cell with vacuum): from 15 s (24 atoms, 54 k-points, 4 steps) to 48 s (16 atoms, 81 k-points, 5 steps) on 16 vCPUs, summing to 1.9 min.", "r²SCAN single point, 7 runs: from 8 s (8 atoms, 1,859 k-points) to 29 s (24 atoms, 117 k-points, cell with vacuum) on 16 vCPUs (AMD EPYC), summing to 2.2 min.", "Together these used 2.0 vCPU-hours.", "These runs were for 4 cuts of its faces together."]}}